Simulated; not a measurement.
{"material": "amorphous Si₂N₂O", "defect": "interstitial Ag", "method": "These results are calculated by density functional theory, in the hybrid HSE06 unless a key names another functional. The film is modelled by 6 periodic cells, with no surface, which were chosen from 32 for a low energy, a wide gap and few dangling bonds. First the learned potential PET-MAD-S 1.6 quenched 1 from the melt at about 60 K/ps, with springs to keep hot anions from pairing; learned NEP potentials quenched 5 from the melt at about 4 K/ps and a chosen density, with springs against gas molecules, and the learned PET-MAD-S 1.6 annealed those. r²SCAN then aged each by keeping whichever of over 100 local disturbances lowered it, and r²SCAN+rVV10 relaxed it to zero stress. Plain r²SCAN then relaxed its atoms once more. Each site is a random hollow of a cell. The film only relaxes about the defect, and isn't melted or annealed with it, so an impurity that was there during growth may be bonded otherwise. The search can move the defect by a bond or more, and to another place at each charge. Our plane-wave PAW DFT code relaxed each charge at fixed volume and spin, first in r²SCAN (500 eV) from distorted starts and from the neighbouring charges' structures, and then in HSE06 (450 eV) from the best of those, at the k-point (¼, ¼, ¼), with Γ too for the band edges. Spin–orbit coupling and zero-point motion are left out. Charged cells have Kumagai and Oba's correction, and vertical levels that of Gake et al., both in our own code, with the film's dielectric constants from perturbation theory in r²SCAN, at Γ in one to three of its cells.", "known_error": "In our tests, mostly on vacancies, H and main-group guests in oxides and nitrides, a site's thermodynamic level in HSE06 moved by 0.05 eV in VASP at the same structures (root mean square), by 0.2 in a cell four times as large, and by 0.2 with 60% more starts, which moved a mean of six sites by 0.1. Most hardly moved, and a few by 1 eV or more. Those starts moved HSE06's vertical levels by 0.4 eV, and formation energies in both HSE06 and r²SCAN by 0.2, apart from two sites in Si₃N₄. Where we compared them, HSE06's gaps of such cells lay from about 1.5 eV under measured ones (SiO₂ and AlN) to about 1 over (Nb₂O₅), so whether a level near an edge is in a real film's gap isn't settled.", "check_against_measurements": "We found no measured level of an identified defect in an amorphous nitride. In HSE06, eleven vertical levels in amorphous oxides were 0.9 eV from measured absorption, photoemission and detrapping energies (root mean square), which misses our bar of 0.6, though an absorption also has the attraction that these leave out. The error in a change was 1.2 eV, against 2.1 for predicting none. HSE06's thermodynamic levels in two silicate glasses failed against redox potentials in melts: under 80% of pairs were in order, and changes were worse than predicting none. A melt compensates each charge and these cells don't, and the errors follow the defect's charge, by about 1 eV for each unit.", "definitions": "A level is the Fermi level at which two relaxed charges are equal in energy, whatever barrier lies between them. A vertical level keeps the atoms of its first charge, and has no attraction between electron and hole. Each method's edges are its own highest filled and lowest empty levels of the same cell with nothing added. They can be tail states, and they and the film's own traps can lie on the miscoordinated atoms that a fast quench leaves. U is the level at which a charge gains an electron less that at which it loses one. It is given only at sites where every carrier is on or beside the defect, and the spin on the Ag changes in both steps with no bond between anions made or broken, so its mean needn't be the difference of the mean levels. A carrier counts as spread if under about half of it lies in a sphere of 15 atoms' volume. So small a cell can't hold a shallow, hydrogen-like state. A state with no unpaired electron is spin-restricted. Each method has its own state of each charge, which is the lowest that it found, except that one with a spread carrier has to be 0.7 eV lower to count, and one with a carrier trapped elsewhere 0.5 eV. Charges that weren't tried can be lower, as the film itself can trap further carriers. A bond is any contact within 0.45 Å of the covalent radii's sum that no third atom bridges at over 80°. Formation energies have the Fermi level at the method's own valence edge, and exchange atoms with fcc Ag. They leave out what the glass itself gained, where undoing the defect shows a gain. If the Ag held all the change, its formal valence would be the charge. An atom's spin or share is that in its Voronoi cell.", "charges_tried": ["+2", "+1", "0", "−1"], "charges_left_out_as_too_large_for_the_cell": ["+3"], "site": "1 of 6", "place_angstrom": [8.33, 1.96, 1.5], "the_host_cells_atoms_by_number_of_bonds_in_r2scan": {"N": {"3": 44}, "O": {"2": 22}, "Si": {"4": 44}}, "structure_before_relaxing_made_from_the_r2scan_host": {"lattice_angstrom": [[11.022, -0.137, 0.061], [-0.137, 10.921, 0.035], [0.061, 0.035, 10.791]], "positions_angstrom": {"N1": [3.45, 0.89, 3.95], "N2": [7.99, 3.3, 9.17], "N3": [1.53, 9.65, 4.34], "N4": [6.12, 5.06, 7.89], "N5": [3.49, 0.44, 9.02], "N6": [10.26, 2.83, 3.14], "N7": [5.55, 7.4, 6.23], "N8": [6.37, 1.04, 4.39], "N9": [5.03, 4.61, 10.49], "N10": [3.64, 9.05, 10.58], "N11": [4.93, 0.68, 6.58], "N12": [4.88, 2.7, 8.5], "N13": [4.54, 2.79, 2.05], "N14": [6.62, 2.12, 0.44], "N15": [1.38, 8.79, 1.58], "N16": [0.16, 9.2, 6.72], "N17": [6.08, 4.74, 2.17], "N18": [4.64, 6.94, 9.14], "N19": [0.5, 1.02, 10.42], "N20": [4.67, 9.4, 4.94], "N21": [1.73, 7.89, 9.53], "N22": [10.86, 1.03, 7.78], "N23": [0.22, 6.28, 5.93], "N24": [6.95, 2.76, 6.6], "N25": [2.53, 2.38, 7.16], "N26": [7.3, 9.43, 4.46], "N27": [10.36, 9.59, 9.31], "N28": [8.84, 5.11, 7.34], "N29": [10.56, 7.89, 3.03], "N30": [3.05, 0.75, 0.91], "N31": [2.53, 7.8, 6.18], "N32": [8.3, 6.75, 2.13], "N33": [10.37, 7.36, 0.24], "N34": [9.1, 0.98, 10.05], "N35": [9.21, 7.87, 5.26], "N36": [0.75, 1.43, 5.12], "N37": [8.6, 5.72, 10.04], "N38": [2.05, 6.96, 3.7], "N39": [0.64, 3.85, 7.04], "N40": [9.26, 0.19, 4.24], "N41": [9.79, 4.44, 0.94], "N42": [3.1, 6.57, 0.95], "N43": [4.09, 9.12, 7.78], "N44": [10.11, 7.2, 8.21], "O45": [8.88, 10.09, 6.84], "O46": [9.87, 9.85, 1.2], "O47": [10.54, 3.34, 9.5], "O48": [2.37, 10.61, 6.56], "O49": [6.84, 0.93, 8.58], "O50": [6.06, 7.17, 3.55], "O51": [3.49, 4.93, 3.18], "O52": [5.25, 3.57, 4.64], "O53": [3.29, 4.76, 8.22], "O54": [2.64, 5.07, 5.75], "O55": [0.96, 5.16, 2.22], "O56": [7.74, 3.3, 3.99], "O57": [2.48, 2.73, 9.91], "O58": [1.22, 2.88, 1.32], "O59": [0.76, 0.7, 2.84], "O60": [7.61, 0.08, 2.02], "O61": [5.17, 0.2, 2.26], "O62": [9.73, 3.52, 5.61], "O63": [5.55, 10.76, 10.72], "O64": [5.86, 6.99, 0.84], "O65": [9.43, 5.41, 3.97], "O66": [7.38, 7.38, 8.23], "Si67": [5.92, 6.76, 7.84], "Si68": [9.25, 3.81, 4.11], "Si69": [10.39, 4.69, 6.56], "Si70": [5.65, 3.52, 0.91], "Si71": [5.9, 1.73, 7.52], "Si72": [6.59, 2.67, 4.93], "Si73": [6.59, 6.4, 2.18], "Si74": [6.31, 0.56, 1.16], "Si75": [4.82, 4.06, 3.15], "Si76": [1.79, 0.45, 4.12], "Si77": [10.37, 7.54, 6.53], "Si78": [-0.01, 8.1, 9.4], "Si79": [3.89, 10.71, 10.58], "Si80": [7.62, 0.06, 3.66], "Si81": [3.29, 2.1, 8.67], "Si82": [8.79, 9.6, 5.28], "Si83": [3.92, 1.23, 2.32], "Si84": [9.26, 6.14, 0.75], "Si85": [4.81, 4.37, 8.78], "Si86": [4.87, 0.24, 4.88], "Si87": [9.22, 4.12, 10.12], "Si88": [6.03, 8.3, 4.73], "Si89": [10.08, 10.69, 10.61], "Si90": [1.87, 6.44, 5.35], "Si91": [4.15, 8.36, 6.25], "Si92": [1.65, 9.28, 5.99], "Si93": [9.28, 7.0, 3.66], "Si94": [0.86, 2.12, 6.69], "Si95": [7.5, 4.04, 7.65], "Si96": [10.61, 1.26, 3.86], "Si97": [2.34, 4.12, 7.06], "Si98": [3.67, 10.72, 7.55], "Si99": [4.69, 6.29, 10.82], "Si100": [10.53, 1.73, 9.34], "Si101": [10.69, 8.48, 1.47], "Si102": [2.33, 8.04, 0.41], "Si103": [8.66, 6.42, 8.5], "Si104": [7.6, 1.76, 9.76], "Si105": [0.05, 3.86, 1.82], "Si106": [10.28, 10.24, 7.7], "Si107": [1.23, 8.39, 3.25], "Si108": [1.76, 1.75, 0.3], "Si109": [2.42, 5.86, 2.42], "Si110": [3.47, 8.23, 9.07], "Ag111": [8.33, 1.96, 1.5]}}, "gap_in_hse06_ev": 5.14, "gap_in_r2scan_ev": 4.16, "levels": [{"charges": "+2/+1", "above_valence_edge_in_hse06_ev": -0.06, "below_conduction_edge_in_hse06_ev": 5.19, "above_valence_edge_in_r2scan_ev": -0.52, "notes_on_hse06": ["Here it lies below the valence edge, so charge +2 is at best metastable.", "Here a carrier lies mainly on the film's atoms beyond the defect's first neighbours at charge +2, in a trap that the film has anyway or that the defect made."]}, {"charges": "+1/0", "above_valence_edge_in_hse06_ev": 3.37, "below_conduction_edge_in_hse06_ev": 1.77, "above_valence_edge_in_r2scan_ev": 2.61}, {"charges": "0/−1", "above_valence_edge_in_hse06_ev": 3.45, "below_conduction_edge_in_hse06_ev": 1.69, "above_valence_edge_in_r2scan_ev": 2.79}], "vertical_levels": [{"from_charge": "0", "to_charge": "+1", "above_valence_edge_in_hse06_ev": 1.98, "below_conduction_edge_in_hse06_ev": 3.16}, {"from_charge": "0", "to_charge": "−1", "above_valence_edge_in_hse06_ev": 4.8, "below_conduction_edge_in_hse06_ev": 0.34}, {"from_charge": "−1", "to_charge": "0", "above_valence_edge_in_hse06_ev": 2.04, "below_conduction_edge_in_hse06_ev": 3.1}], "u_by_charge_in_hse06_ev": {"0": 0.08}, "states_in_hse06": [{"charge": "+2", "unpaired_electrons": 1, "carriers": "some trapped elsewhere in the film", "formation_energy_in_r2scan_ev": 0.7, "correction_included_in_hse06_ev": 1.5, "bonds_of_the_added_Ag": "N at 2.24, N at 2.33, O at 2.49, N at 2.50 Å", "atoms_with_most_spin": [{"atom": "N21", "spin": 0.48, "from_the_added_atom_angstrom": 7.2, "bonds": "Si at 1.81, Si at 1.85, Si at 1.85 Å"}, {"atom": "N10", "spin": 0.43, "from_the_added_atom_angstrom": 7.0, "bonds": "Si at 1.72, Si at 1.72, Si at 1.74 Å"}], "unpaired_electrons_tried_in_either_method": [1], "starts": {"HSE06": 2, "r²SCAN": 14}, "largest_force_ev_per_angstrom": 0.016, "relaxed_positions_of_atoms_that_moved_over_0.15_angstrom": {"N10": [3.5, 9.09, 10.5], "Ag111": [8.25, 2.89, 1.63]}}, {"charge": "+1", "unpaired_electrons": 0, "carriers": "on or beside the defect", "lowest_of_the_charges_tried_at_fermi_levels": "below 3.37 eV", "formation_energy_in_r2scan_ev": 0.18, "correction_included_in_hse06_ev": 0.55, "bonds_of_the_added_Ag": "N at 2.22, N at 2.31, O at 2.49, N at 2.50 Å", "unpaired_electrons_tried_in_either_method": [0, 2], "starts": {"HSE06": 1, "r²SCAN": 10}, "largest_force_ev_per_angstrom": 0.035, "relaxed_positions_of_atoms_that_moved_over_0.15_angstrom": {"Ag111": [8.26, 2.93, 1.64]}}, {"charge": "0", "unpaired_electrons": 1, "carriers": "on or beside the defect", "lowest_of_the_charges_tried_at_fermi_levels": "above 3.37 eV and below 3.45 eV", "formation_energy_in_r2scan_ev": 2.79, "bonds_of_the_added_Ag": "N at 2.37, N at 2.40, Si at 2.52 Å", "atoms_with_most_spin": [{"atom": "Si87", "spin": 0.32, "from_the_added_atom_angstrom": 2.5, "bonds": "O at 1.68, N at 1.75, N at 1.84, N at 1.94, Ag at 2.52 Å"}, {"atom": "Ag111", "spin": 0.21}, {"atom": "N41", "spin": 0.16, "from_the_added_atom_angstrom": 2.6, "bonds": "Si at 1.70, Si at 1.72, Si at 1.94 Å"}], "unpaired_electrons_tried_in_either_method": [1], "starts": {"HSE06": 1, "r²SCAN": 13}, "largest_force_ev_per_angstrom": 0.028, "relaxed_positions_of_atoms_that_moved_over_0.15_angstrom": {"N41": [10.1, 4.63, 1.01], "O51": [3.74, 5.14, 3.25], "O55": [1.21, 5.02, 2.49], "Si87": [9.14, 3.99, 10.3], "Si105": [0.21, 3.91, 1.89], "Si109": [2.55, 5.91, 2.5], "Ag111": [8.49, 2.65, 1.58]}}, {"charge": "−1", "unpaired_electrons": 0, "carriers": "on or beside the defect", "lowest_of_the_charges_tried_at_fermi_levels": "above 3.45 eV", "formation_energy_in_r2scan_ev": 5.58, "correction_included_in_hse06_ev": -0.02, "bonds_of_the_added_Ag": "N at 2.32, Si at 2.35 Å", "unpaired_electrons_tried_in_either_method": [0], "starts": {"HSE06": 1, "r²SCAN": 25}, "largest_force_ev_per_angstrom": 0.046, "relaxed_positions_of_atoms_that_moved_over_0.15_angstrom": {"N2": [7.81, 3.25, 9.07], "N14": [6.43, 2.03, 0.36], "N17": [6.25, 4.67, 2.12], "N33": [10.31, 7.54, 0.2], "N34": [9.03, 0.92, 9.93], "N37": [8.79, 5.61, 10.19], "N41": [10.6, 5.07, 1.45], "O47": [10.39, 3.37, 9.44], "O51": [4.03, 5.42, 3.32], "O55": [1.72, 4.6, 2.84], "O65": [9.36, 5.45, 4.13], "O66": [7.4, 7.28, 8.41], "Si75": [4.98, 4.15, 3.16], "Si84": [9.52, 6.14, 0.84], "Si87": [8.97, 3.89, 10.24], "Si103": [8.72, 6.33, 8.65], "Si105": [0.42, 3.99, 2.07], "Si109": [2.67, 5.88, 2.58], "Ag111": [8.79, 2.78, 1.53]}}]}